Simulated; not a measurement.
{"series": "Scattering at the faces of Al (fcc), with half of a further layer, as a strip between two straight steps", "what_changes": "the face", "about": "These values are gathered from the members' own records, and the series may have further members that aren't given here. A pair of members is compared in the methods that have both. The methods disagree on it if two put it in opposite orders, each by more than any stated margin, and it's otherwise too close to tell if one is within that margin. Signs are counted likewise. A percentage is null where the mean size is within the margin. Agreement between methods doesn't show that they're right.", "quantities": [{"quantity": "drift_lost", "methods_and_checks": ["Plane-wave PAW DFT in the DFT code gave the probabilities with which the face reflects each Bloch state at the Fermi level of a half-infinite crystal into each other one. Boltzmann's equation then gave what that costs a current along the face, with the crystal's own band velocities and one mean free path for all states. Nothing is fitted. Structures were relaxed in r²SCAN (with rVV10 under a sheet), in cells about 1 nm wide, but for steps and ordered layers. A learned potential first relaxed any defects and roughness, and annealed or melted any cover that was laid at random, which may have ordered. All methods share those structures. Faces and their endings were chosen by their geometry, and not by their energies. drift_lost is 0 for a face that keeps every electron's velocity along it, and 1 for a diffuse one, and it passes 1 where electrons are turned back. One minus it is the specularity that gives a thick film the same resistivity under Fuchs' boundary condition on this crystal's own Fermi surface. That isn't the one that the free-electron formula would fit, nor the share that keeps its wavevector. The added resistivity times the thickness is for one such face on a film that is much thicker than the mean free path, and doesn't depend on that path. Both are means over the current's directions in the face, unless one is named. A point defect's cross-section is the rise in drift_lost over the flat bare face's, times the area for each defect. The atoms are frozen. Left out are roughness on scales beyond the cell, any conduction by surface states or by a covering layer itself, collisions while an electron lingers at the face, and a thin film's own quantised bands. This method missed its lab check. The main method differed from 14 measured rises in resistivity of thin single-crystal films, of 6 elemental metals, by a factor of 1.8 on average (all too low), with a guessed roughness or cover and the other face diffuse. In the one magnet it was over fourfold too low. It differed from 12 measured effects of covering or roughening a face by a factor of 2.0 on average, and on differences between one metal's covers did hardly better than predicting none. Nearly all of those measurements are from one laboratory. No compound has a firm check. Earlier calculations of scattering at faces missed too. For adsorbates in eight small cells, a cutoff of 570 eV, a thicker slab and a denser self-consistent mesh each moved drift_lost by at most 1.5%, four times the summed k-points by at most 3% (but one bare face's by 7%), and a deeper and finer relaxation by at most 6%. Cells 1.5 times as wide moved it by at most 3% for four rough faces and by +13% for an oxidised one, and raised four lone adsorbates' cross-sections by 0 to 23%. A smearing of 0.2 eV can itself change a face's reflections. Quantum wave packets, in tight-binding models fitted to DFT, were run on wide unrelaxed films 4 to 10 nm thick, with a lifetime of 15 fs. Their rise over the bulk's resistivity was the following multiple of this model's for the same finite film: 1.07 to 1.4 for rough Cu(111) and Cu(100), 1.4 to 1.6 for rough Rh(111), 1.6 to 2.4 for rough Mo(100), 0.8 to 0.9 for flat Cu(111), 1.2 to 1.3 for flat Rh(111), and 1.6 to 1.9 for flat Mo(100). On flat Cu(100) they gave a rise of 2 to 4%, where this model gives under 0.5%."], "members": [{"member": "Al(111)", "note": "A whole layer of the conductor is 2.31 Å thick. Its steps are about 14.7 Å apart.", "r²SCAN": 0.634, "PBEsol": 0.623, "LAK": 0.649}, {"member": "Al(100)", "note": "A whole layer of the conductor is 2.0 Å thick. Its steps are about 14.1 Å apart.", "r²SCAN": 0.356, "PBEsol": 0.345, "LAK": 0.357}], "agreement": {"margin": 0.02, "all methods": {"on_each_member's_sign": {"agree": 2, "disagree": 0}, "on_each_pair's_order": {"agree": 1, "disagree": 0}}, "PBEsol against r²SCAN": {"on_each_member's_sign": {"agree": 2, "disagree": 0}, "on_each_pair's_order": {"agree": 1, "disagree": 0}, "mean_difference": -0.011, "mean_absolute_difference_as_percent_of_the_mean_size": 2.2, "mean_absolute_difference_in_changes_between_members_as_percent_of_their_mean_size": 0.0}, "LAK against r²SCAN": {"on_each_member's_sign": {"agree": 2, "disagree": 0}, "on_each_pair's_order": {"agree": 1, "disagree": 0}, "mean_difference": 0.008, "mean_absolute_difference_as_percent_of_the_mean_size": 1.6, "mean_absolute_difference_in_changes_between_members_as_percent_of_their_mean_size": 5.0}}}, {"quantity": "one face's added resistivity times the film's thickness, in µΩ cm nm", "methods_and_checks": ["Plane-wave PAW DFT in the DFT code gave the probabilities with which the face reflects each Bloch state at the Fermi level of a half-infinite crystal into each other one. Boltzmann's equation then gave what that costs a current along the face, with the crystal's own band velocities and one mean free path for all states. Nothing is fitted. Structures were relaxed in r²SCAN (with rVV10 under a sheet), in cells about 1 nm wide, but for steps and ordered layers. A learned potential first relaxed any defects and roughness, and annealed or melted any cover that was laid at random, which may have ordered. All methods share those structures. Faces and their endings were chosen by their geometry, and not by their energies. drift_lost is 0 for a face that keeps every electron's velocity along it, and 1 for a diffuse one, and it passes 1 where electrons are turned back. One minus it is the specularity that gives a thick film the same resistivity under Fuchs' boundary condition on this crystal's own Fermi surface. That isn't the one that the free-electron formula would fit, nor the share that keeps its wavevector. The added resistivity times the thickness is for one such face on a film that is much thicker than the mean free path, and doesn't depend on that path. Both are means over the current's directions in the face, unless one is named. A point defect's cross-section is the rise in drift_lost over the flat bare face's, times the area for each defect. The atoms are frozen. Left out are roughness on scales beyond the cell, any conduction by surface states or by a covering layer itself, collisions while an electron lingers at the face, and a thin film's own quantised bands. This method missed its lab check. The main method differed from 14 measured rises in resistivity of thin single-crystal films, of 6 elemental metals, by a factor of 1.8 on average (all too low), with a guessed roughness or cover and the other face diffuse. In the one magnet it was over fourfold too low. It differed from 12 measured effects of covering or roughening a face by a factor of 2.0 on average, and on differences between one metal's covers did hardly better than predicting none. Nearly all of those measurements are from one laboratory. No compound has a firm check. Earlier calculations of scattering at faces missed too. For adsorbates in eight small cells, a cutoff of 570 eV, a thicker slab and a denser self-consistent mesh each moved drift_lost by at most 1.5%, four times the summed k-points by at most 3% (but one bare face's by 7%), and a deeper and finer relaxation by at most 6%. Cells 1.5 times as wide moved it by at most 3% for four rough faces and by +13% for an oxidised one, and raised four lone adsorbates' cross-sections by 0 to 23%. A smearing of 0.2 eV can itself change a face's reflections. Quantum wave packets, in tight-binding models fitted to DFT, were run on wide unrelaxed films 4 to 10 nm thick, with a lifetime of 15 fs. Their rise over the bulk's resistivity was the following multiple of this model's for the same finite film: 1.07 to 1.4 for rough Cu(111) and Cu(100), 1.4 to 1.6 for rough Rh(111), 1.6 to 2.4 for rough Mo(100), 0.8 to 0.9 for flat Cu(111), 1.2 to 1.3 for flat Rh(111), and 1.6 to 1.9 for flat Mo(100). On flat Cu(100) they gave a rise of 2 to 4%, where this model gives under 0.5%."], "members": [{"member": "Al(111)", "note": "A whole layer of the conductor is 2.31 Å thick. Its steps are about 14.7 Å apart.", "r²SCAN": 6.0, "PBEsol": 5.56, "LAK": 6.28}, {"member": "Al(100)", "note": "A whole layer of the conductor is 2.0 Å thick. Its steps are about 14.1 Å apart.", "r²SCAN": 4.03, "PBEsol": 3.65, "LAK": 4.14}], "agreement": {"margin": 0.3, "all methods": {"on_each_member's_sign": {"agree": 2, "disagree": 0}, "on_each_pair's_order": {"agree": 1, "disagree": 0}}, "PBEsol against r²SCAN": {"on_each_member's_sign": {"agree": 2, "disagree": 0}, "on_each_pair's_order": {"agree": 1, "disagree": 0}, "mean_difference": -0.41, "mean_absolute_difference_as_percent_of_the_mean_size": 8.2, "mean_absolute_difference_in_changes_between_members_as_percent_of_their_mean_size": 3.0}, "LAK against r²SCAN": {"on_each_member's_sign": {"agree": 2, "disagree": 0}, "on_each_pair's_order": {"agree": 1, "disagree": 0}, "mean_difference": 0.195, "mean_absolute_difference_as_percent_of_the_mean_size": 3.9, "mean_absolute_difference_in_changes_between_members_as_percent_of_their_mean_size": 8.6}}}]}